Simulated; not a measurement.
{"formula": "La2Pt3Ge", "space_group": "Pmm2", "property": "surface energy and work function", "of": {"face": "(1 1 1)", "terminations": ["half a plane of Pt, with PtGe at 1.78 Å beneath it as cut", "half a plane of Pt, with Pt at 0.12 Å and 2 La at 0.50 Å beneath it as cut"]}, "method": {"name": "r²SCAN on a slab", "program": "dft", "known_error": "In our r²SCAN tests, work functions were 0.2 eV too low on average and up to 0.7 (37 faces of 16 crystals), and five elements' mean surface energies within 21% of measurement; compounds' are untested."}, "notes": ["The surface stress is rough: in our test on one face of a metal, it went from 0.8 to 1.9 N/m with the mesh and the thickness.", "The cut leaves half of one plane on each side, and a face that ends in a whole plane can have very different values.", "The cut breaks 20.2 La–Pt (3.11 to 3.40 Å), 6.1 La–Ge (3.28 to 3.30 Å), 4.0 La–La (3.96 Å), 3.0 Pt–Pt (2.69 to 2.71 Å) and 2.0 Pt–Ge (2.45 Å) bonds per nm², for the two new faces together.", "The slab's two sides differ, so its energy and stress are their means, and any pair of numbers is in the order of the terminations.", "The slab is bare and stoichiometric. A learned potential (PET-OMat) chose its cut and starting positions, from which r²SCAN relaxed it, with its middle held. A reconstruction may have been missed, and no other thickness was tried.", "The values leave out spin–orbit coupling."], "caution": "Some of these results are doubtful; see the notes after them.", "values": {"mean_surface_energy_J_per_m2": 1.02, "work_function_eV": [3.87, 3.44], "mean_tensile_surface_stress_averaged_over_directions_N_per_m": 0.8, "outer_atoms_move_out_from_slab_middle_A": [{"Pt": -0.95}, {"Pt": -0.49}]}, "structure": {"cell": {"a": 3.957, "b": 4.375, "c": 7.856}, "sites": [["La", "1a", 0, 0, 0], ["La", "1b", 0, 0.5, 0.477], ["Pt", "1c", 0.5, 0, 0.3286], ["Pt", "1c", 0.5, 0, 0.6704], ["Pt", "1d", 0.5, 0.5, 0.1248], ["Ge", "1d", 0.5, 0.5, 0.8103]], "relaxed_in": "r²SCAN", "starting_structure": "a calculated one from the Alexandria database", "slab": {"atoms": 60, "thickness_A": 13.7, "surface_cell": {"a": 8.8, "b": 11.8, "gamma": 107.6}}}, "ground_state": {"method": "r²SCAN", "program": "dft", "energy_above_hull_meV_per_atom": 29, "magnetic_order": "none"}, "notes_on_the_results": {"notes": ["Relaxing forms new Pt–Pt bonds of 2.73 Å in place of severed ones.", "It moves Pt atoms by up to 1.1 Å, so the values are of a face that has rearranged, and may no longer end as it was cut.", "Another cut of this face gives 0.95 J/m², as the mean of its two sides."]}, "run_times": {"this_property": ["The learned potential PET-OMat, first guess at the structure, which DFT may not use (6 atoms): 9 s on 4 vCPUs (AMD EPYC).", "The learned potential PET-OMat, screening and relaxations of candidate slabs, 3 runs (at most 112 atoms): from 55 s (1 face) to 2.7 min (12 faces) on 16 vCPUs (Intel Xeon), summing to 5.0 min.", "r²SCAN relaxation in a fixed cell, 2 runs (cell with vacuum): 8 s (30 atoms, 35 k-points, 8 steps) and 13 s (60 atoms, 20 k-points, 7 steps) on one H100 GPU.", "r²SCAN single point, 2 runs (cell with vacuum): 91 s (30 atoms, 70 k-points) and 4.0 min (60 atoms, 35 k-points) on 16 vCPUs (AMD EPYC).", "r²SCAN single point (6 atoms, 1,680 k-points): 2.0 min on 4 vCPUs (Intel Xeon 6975P-C).", "r²SCAN single point (12 atoms, 840 k-points): 6 s on one H100 GPU.", "r²SCAN relaxation in a fixed cell, 3 runs (cell with vacuum): from 22 s (12 atoms, 90 k-points, 4 steps) to 2.9 min (48 atoms, 25 k-points, 8 steps) on 16 vCPUs (AMD EPYC), summing to 3.9 min.", "r²SCAN single point, 5 runs: from 21 s (12 atoms, 735 k-points) to 3.5 min (48 atoms, 49 k-points, cell with vacuum) on 16 vCPUs, summing to 5.6 min.", "Together these used 5.5 vCPU-hours and 27 s of an H100.", "These runs were for 5 cuts of its faces together."]}}